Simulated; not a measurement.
{"formula": "MgCdTe2", "space_group": "R3m", "property": "point defect", "of": {"defect": "Te vacancy", "site": ["Te", "3a", 0, 0, 0.8755]}, "method": {"name": "HSE06 supercell at one k-point, with the atoms held where r²SCAN+rVV10 left them after a search in PBEsol, and corrected for its size", "program": "VASP 6.6.1, with our DFT code for the band gap and the permittivities, and pydefect 0.10.1 for the correction", "known_error": "Seven anion vacancies' levels were 0.5 eV from measured ones on average."}, "notes": ["Charges from +2 to −4 were calculated, in a supercell of 48 atoms whose images lie 12.1 Å apart. There, at one mean-value k-point, away from Γ, VASP relaxed 20 defect structures with PBEsol, and then, with r²SCAN+rVV10, the best at each charge that the defect held. A relaxation stops, often at its first step in the second functional, once it is predicted to gain under 4 meV more in the first or 8 meV in the second, and that gain is counted. One that runs out of steps may have up to 50 meV left. The size correction (after Kumagai and Oba) uses a static permittivity of 8.6 to 8.7 by axis. Of two sites it is on the one that is lowest at a charge of +2, by 0.30 eV in PBEsol. Its other charges were started only there, and on another site its levels may differ.", "Only the nearest neighbours are listed, so longer bonds may be left out.", "The remaining notes are on the crystal's structure and ground state.", "The gap in r²SCAN+rVV10 is typically 20 to 30% too narrow, by our tests.", "With spin–orbit coupling a gap in r²SCAN+rVV10 is usually too narrow, so it needn't be nearer the real one than the gap without."], "caution": "Some of these results are doubtful; see the notes after them.", "values": {"host_band_gap_eV": 2.22, "stable_charges": [2, 0, -1, -2], "transition_levels": [{"charges": "+2/0", "above_valence_band_eV": 1.24, "below_conduction_band_eV": 0.98}, {"charges": "0/-1", "above_valence_band_eV": 1.94, "below_conduction_band_eV": 0.28}, {"charges": "-1/-2", "above_valence_band_eV": 1.96, "below_conduction_band_eV": 0.25}]}, "structure": {"cell": {"a": 4.585, "c": 22.399}, "sites": [["Mg", "3a", 0, 0, 0], ["Cd", "3a", 0, 0, 0.4986], ["Te", "3a", 0, 0, 0.3725], ["Te", "3a", 0, 0, 0.8755]], "relaxed_in": "r²SCAN+rVV10", "starting_structure": "a calculated one from the Alexandria database"}, "ground_state": {"method": "r²SCAN+rVV10", "program": "our DFT code", "energy_above_hull_meV_per_atom": 2, "magnetic_order": "none"}, "notes_on_the_results": {"notes": ["VASP then ran HSE06 on six of the defect's structures and on the perfect cell, with the atoms held. Those are the states that were stable in r²SCAN or might become so, and the hybrid hasn't tested any other charge. The valence-band top is the perfect cell's highest level, moved by r²SCAN's step from its k-point to the true top, and the gap of 2.2 eV is HSE06's by our DFT code. These values leave out spin–orbit coupling, which narrows the ground state's gap by 0.26 eV.", "As the Fermi level rises through the gap, the defect's charge goes from +2 to 0, then −1, then −2. (+2/0) lies 1.24 eV above the valence-band top and 0.98 eV below the conduction-band bottom. It takes more than one electron at once (negative U), and there the charge +1 lies 0.42 eV higher. (0/−1) lies 1.94 eV above the valence-band top and 0.28 eV below the conduction-band bottom. (−1/−2) lies 1.96 eV above the valence-band top and 0.25 eV below the conduction-band bottom.", "Counting from the valence-band top, the study from r²SCAN+rVV10's energies, in the same gap, has (+2/0) at 1.05 eV; (0/−1) at 1.75 eV; (−1/−2) at 1.89 eV.", "At a charge of +2, its nearest Mg (at first 2.79 Å away) moves about 0.7 Å outwards, and its 3 nearest Cd (at first 2.82 Å away) move about 0.7 Å outwards. At a charge of 0, its nearest Mg (at first 2.79 Å away) moves about 0.2 Å outwards, and its 3 nearest Cd (at first 2.82 Å away) move by up to 0.5 Å outwards and 0.8 Å inwards. At a charge of −1, with one unpaired electron and 51% of the atoms' spin on two Cd, one Cd atom nearby moves 1.2 Å towards the site, and then has 2 Cd at 2.96 to 3.00 Å, 3 Te at 3.04 to 3.16 Å and 1 Mg at 3.58 Å, while 2 other Cd atoms move 0.6 to 0.7 Å towards the site. At a charge of −2, one Cd atom nearby moves 1.2 Å towards the site, and then has 2 Cd at 2.77 to 3.22 Å and 3 Te at 3.07 to 3.29 Å, while 2 other Cd atoms move 0.7 to 1.2 Å towards the site.", "That near the conduction-band bottom, and at so high a charge, (−1/−2) may not lie in the gap at all, given the error of the correction for the cell's size.", "The charge −1 is stable by only 0.01 eV, which is within this method's error, so it may not be stable at all."]}, "run_times": {"this_property": ["Our DFT code, r²SCAN single point, 2 runs (4 atoms): 4 s (64 k-points) and 8 s (256 k-points) on 4 vCPUs (AMD EPYC).", "Our DFT code, r²SCAN single point with band energies, 3 runs (4 atoms): from 4 s (196 k-points, bands at 4 k-points) to 11 s (64 k-points, bands at 68 k-points) on 4 vCPUs (AMD EPYC), summing to 20 s.", "Our DFT code, HSE06 single point (4 atoms, 64 k-points): 15 s on 16 vCPUs (AMD EPYC).", "Our DFT code, r²SCAN DFPT Γ-point phonons, permittivity and Born charges with their ground state (4 atoms, 108 k-points, 500-point k-mesh for the density and further k-points of its own for the field's response): 48 s on 4 vCPUs (AMD EPYC).", "pydefect, finite-size charge corrections, 34 runs: 2 to 3 s each on 4 vCPUs, summing to 74 s.", "Its runs, timed or not, include those on the perfect crystal, and the semilocal search for the defect's structures."]}}